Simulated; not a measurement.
{"series": "on α-cristobalite SiO₂(101) with 4.9 single silanols per nm²: first a precursor of Si binds at O–H and loses NMe₂ as HNMe₂; and in this step H₂O replaces the grafted group's NMe₂ with OH, releasing HNMe₂, helped by one H₂O from the gas, which passes the proton on", "what_changes": "the rest of the precursor", "about": "These values are gathered from the members' own records, and the series may have further members that aren't given here. A pair of members is compared in the methods that have both. The methods disagree on it if two put it in opposite orders, each by more than any stated margin, and it's otherwise too close to tell if one is within that margin. Signs are counted likewise. A percentage is null where the mean size is within the margin. Agreement between methods doesn't show that they're right.", "quantities": [{"quantity": "the saddle's energy from the gas, in eV", "methods_and_checks": ["Plane-wave PAW DFT on slabs in the DFT code, with no zero-point terms. A learned potential proposed the structures, r²SCAN+rVV10 converged them, and any other method is a single point on those. This sort of step missed our check against measurements. Against 4 measured apparent activation energies, of silanes with silica's OH and of water with Al–CH₃, with zero-point terms added, r²SCAN+rVV10 was off by 0.27 eV on average (31% of their mean size), and too low in 2. On the same structures the error was 0.26 eV (30%) in HSE06-D3(BJ), 0.28 eV (33%) in rev-vdW-DF2, 0.48 eV (56%) in RPBE. Of 5 differences over 0.3 eV between those cases, r²SCAN+rVV10 had the right sign in 3, and was off by 0.45 eV (55%) on average. One reference was measured in supercritical CO₂, and one is our slope through two measured rates. No barrier of a metal precursor, or on a nitride, was checked. As a rough test of energies, one molecule's ligand exchanges in r²SCAN+rVV10 released this share of a whole cycle's measured heat, which includes the film's condensation: 72% for Al₂O₃. RPBE has no dispersion term, so can put a state that dispersion binds, as it does a large adsorbed molecule, far too high. The methods' agreement is therefore also counted without it. A value “on a cluster” is a hybrid's on the slab, corrected to the named method on a cluster that is cut from it, and so isn't independent of that hybrid's."], "members": [{"member": "SiH(NMe₂)₃", "r²SCAN+rVV10": -0.43, "CCSD(T) on a cluster": -0.18, "HSE06-D3(BJ)": -0.24, "rev-vdW-DF2": -0.31, "RPBE": 0.62, "ωB97M-V": -0.23}, {"member": "SiMe₂(NMe₂)₂", "r²SCAN+rVV10": -0.14, "CCSD(T) on a cluster": 0.05, "HSE06-D3(BJ)": 0.06, "rev-vdW-DF2": 0.01, "RPBE": 0.69, "ωB97M-V": -0.02}], "agreement": {"margin": 0.03, "all methods but CCSD(T) on a cluster and RPBE": {"on_each_member's_sign": {"agree": 1, "disagree": 1}, "on_each_pair's_order": {"agree": 1, "disagree": 0}}, "all methods": {"on_each_member's_sign": {"agree": 0, "disagree": 2}, "on_each_pair's_order": {"agree": 1, "disagree": 0}}, "HSE06-D3(BJ) against r²SCAN+rVV10": {"on_each_member's_sign": {"agree": 1, "disagree": 1}, "on_each_pair's_order": {"agree": 1, "disagree": 0}, "mean_difference": 0.195, "mean_absolute_difference_as_percent_of_the_mean_size": 68.4, "mean_absolute_difference_in_changes_between_members_as_percent_of_their_mean_size": 3.4}, "rev-vdW-DF2 against r²SCAN+rVV10": {"on_each_member's_sign": {"agree": 1, "disagree": 0, "too_close_to_tell": 1}, "on_each_pair's_order": {"agree": 1, "disagree": 0}, "mean_difference": 0.135, "mean_absolute_difference_as_percent_of_the_mean_size": 47.4, "mean_absolute_difference_in_changes_between_members_as_percent_of_their_mean_size": 10.3}, "ωB97M-V against r²SCAN+rVV10": {"on_each_member's_sign": {"agree": 1, "disagree": 0, "too_close_to_tell": 1}, "on_each_pair's_order": {"agree": 1, "disagree": 0}, "mean_difference": 0.16, "mean_absolute_difference_as_percent_of_the_mean_size": 56.1, "mean_absolute_difference_in_changes_between_members_as_percent_of_their_mean_size": 27.6}, "CCSD(T) on a cluster against r²SCAN+rVV10": {"on_each_member's_sign": {"agree": 1, "disagree": 1}, "on_each_pair's_order": {"agree": 1, "disagree": 0}, "mean_difference": 0.22, "mean_absolute_difference_as_percent_of_the_mean_size": 77.2, "mean_absolute_difference_in_changes_between_members_as_percent_of_their_mean_size": 20.7}, "RPBE against r²SCAN+rVV10": {"on_each_member's_sign": {"agree": 0, "disagree": 2}, "on_each_pair's_order": {"agree": 1, "disagree": 0}, "mean_difference": 0.94, "mean_absolute_difference_as_percent_of_the_mean_size": 329.8, "mean_absolute_difference_in_changes_between_members_as_percent_of_their_mean_size": 75.9}}}, {"quantity": "the reaction energy, in eV", "methods_and_checks": ["Plane-wave PAW DFT on slabs in the DFT code, with no zero-point terms. A learned potential proposed the structures, r²SCAN+rVV10 converged them, and any other method is a single point on those. This sort of step missed our check against measurements. Against 4 measured apparent activation energies, of silanes with silica's OH and of water with Al–CH₃, with zero-point terms added, r²SCAN+rVV10 was off by 0.27 eV on average (31% of their mean size), and too low in 2. On the same structures the error was 0.26 eV (30%) in HSE06-D3(BJ), 0.28 eV (33%) in rev-vdW-DF2, 0.48 eV (56%) in RPBE. Of 5 differences over 0.3 eV between those cases, r²SCAN+rVV10 had the right sign in 3, and was off by 0.45 eV (55%) on average. One reference was measured in supercritical CO₂, and one is our slope through two measured rates. No barrier of a metal precursor, or on a nitride, was checked. As a rough test of energies, one molecule's ligand exchanges in r²SCAN+rVV10 released this share of a whole cycle's measured heat, which includes the film's condensation: 72% for Al₂O₃. RPBE has no dispersion term, so can put a state that dispersion binds, as it does a large adsorbed molecule, far too high. The methods' agreement is therefore also counted without it. A value “on a cluster” is a hybrid's on the slab, corrected to the named method on a cluster that is cut from it, and so isn't independent of that hybrid's."], "members": [{"member": "SiH(NMe₂)₃", "r²SCAN+rVV10": -0.52, "HSE06-D3(BJ)": -0.47, "rev-vdW-DF2": -0.42, "RPBE": -0.77, "ωB97M-V": -0.51}, {"member": "SiMe₂(NMe₂)₂", "r²SCAN+rVV10": -0.47, "HSE06-D3(BJ)": -0.44, "rev-vdW-DF2": -0.39, "RPBE": -0.76, "ωB97M-V": -0.47}], "agreement": {"margin": 0.03, "all methods but RPBE": {"on_each_member's_sign": {"agree": 2, "disagree": 0}, "on_each_pair's_order": {"agree": 0, "disagree": 0, "too_close_to_tell": 1}}, "all methods": {"on_each_member's_sign": {"agree": 2, "disagree": 0}, "on_each_pair's_order": {"agree": 0, "disagree": 0, "too_close_to_tell": 1}}, "HSE06-D3(BJ) against r²SCAN+rVV10": {"on_each_member's_sign": {"agree": 2, "disagree": 0}, "on_each_pair's_order": {"agree": 0, "disagree": 0, "too_close_to_tell": 1}, "mean_difference": 0.04, "mean_absolute_difference_as_percent_of_the_mean_size": 8.1, "mean_absolute_difference_in_changes_between_members_as_percent_of_their_mean_size": 40.0}, "rev-vdW-DF2 against r²SCAN+rVV10": {"on_each_member's_sign": {"agree": 2, "disagree": 0}, "on_each_pair's_order": {"agree": 0, "disagree": 0, "too_close_to_tell": 1}, "mean_difference": 0.09, "mean_absolute_difference_as_percent_of_the_mean_size": 18.2, "mean_absolute_difference_in_changes_between_members_as_percent_of_their_mean_size": 40.0}, "ωB97M-V against r²SCAN+rVV10": {"on_each_member's_sign": {"agree": 2, "disagree": 0}, "on_each_pair's_order": {"agree": 1, "disagree": 0}, "mean_difference": 0.005, "mean_absolute_difference_as_percent_of_the_mean_size": 1.0, "mean_absolute_difference_in_changes_between_members_as_percent_of_their_mean_size": 20.0}, "RPBE against r²SCAN+rVV10": {"on_each_member's_sign": {"agree": 2, "disagree": 0}, "on_each_pair's_order": {"agree": 0, "disagree": 0, "too_close_to_tell": 1}, "mean_difference": -0.27, "mean_absolute_difference_as_percent_of_the_mean_size": 54.5, "mean_absolute_difference_in_changes_between_members_as_percent_of_their_mean_size": 80.0}}}]}